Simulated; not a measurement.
{"formula": "Ta2Ru5GaB2", "space_group": "P4/mbm", "property": "orbital make-up of the electronic states", "method": {"name": "r²SCAN, with Löwdin's projections of the states", "program": "our DFT code", "known_error": "In our tests on 61 crystals, our DFT code and VASP agreed within 0.05 eV on a centre and 1 point on a share nine times in ten, but another choice of orbitals often changes a share by 10 to 60% of itself, and typically moves a centre by 0.1 eV, or by 0.3 for an early metal's d and 0.7 for a metal's p."}, "notes": ["Our DFT code projects the states on free atoms' orbitals, made orthogonal by Löwdin's method, and our own script averages over energy, so counts and shares are approximate.", "A shell's centre is the mean energy of the middle 80% of its filled states, over all its element's atoms, and its marks are the means around their 10% and 90% points. Its count includes its share of the bonds, so a formally empty shell has one too.", "Energies are from the Fermi level, and states are counted down to −12 eV, or −17 for Ta 5d, Ga 4s, Ga 4p and B 2p. A shell may have gaps between its marks, so its centre is a mean and needn't be a level. Weight in a distant band can pull a mark far out, and the centre too.", "Densities of states are of both spins, and are converged to about 5%, except beside narrow peaks and in dips. Those at the Fermi level are averaged over about 0.1 eV, so beside a steep edge they take in its tail.", "The rest of the states lies in shells that aren't named, such as most elements' outer s, or in no orbital, as between the atoms. Most metals' empty p shells aren't projected on, so their neighbours' counts and shares take in part of that weight.", "These states are calculated without spin–orbit coupling, which would split Ta 5d."], "structure": {"cell": {"a": 9.223, "c": 2.991}, "sites": [["Ta", "4g", 0.1765, 0.6765, 0], ["Ru", "2c", 0, 0.5, 0.5], ["Ru", "8j", 0.0698, 0.2149, 0.5], ["Ga", "2a", 0, 0, 0], ["B", "4g", 0.3749, 0.8749, 0]], "relaxed_in": "r²SCAN", "starting_structure": "a calculated one from the Alexandria database"}, "values": {"filled_shells": {"Ta 5d": {"electrons_per_atom": 3.7, "centre_eV": -3.03, "lower_mark_eV": -5.9, "upper_mark_eV": -0.8}, "Ru 4d": {"electrons_per_atom": 7.3, "centre_eV": -2.96, "lower_mark_eV": -5.9, "upper_mark_eV": -0.8}, "Ga 4s": {"electrons_per_atom": 1.0, "centre_eV": -7.51, "lower_mark_eV": -9.2, "upper_mark_eV": -4.4}, "Ga 4p": {"electrons_per_atom": 2.2, "centre_eV": -3.64, "lower_mark_eV": -7.0, "upper_mark_eV": -1.2}, "B 2p": {"electrons_per_atom": 2.4, "centre_eV": -4.59, "lower_mark_eV": -6.6, "upper_mark_eV": -1.7}}, "states_at_the_fermi_level_per_eV_per_atom": 0.35, "mean_states_per_eV_per_atom_in_ranges_from_the_fermi_level": {"−1.5 to 0 eV": 0.78, "−0.3 to 0 eV": 0.46, "0 to 0.3 eV": 0.29, "0 to 1.5 eV": 0.36}, "shares_at_the_fermi_level_percent": {"Ru 4d": 61, "Ta 5d": 24, "B 2p": 4, "Ga 4p": 2, "the rest": 9}, "states_at_the_fermi_level_per_eV_per_atom_of_its_element": {"Ta 5d": 0.41, "Ru 4d": 0.42, "Ga 4s": 0.007, "Ga 4p": 0.084, "B 2p": 0.067}}, "ground_state": {"method": "r²SCAN", "program": "our DFT code", "energy_above_hull_meV_per_atom": 0, "magnetic_order": "none"}, "notes_on_the_results": {"notes": ["Within 1.5 eV of the Fermi level the density of states, per eV and atom and averaged over about 0.1 eV, is highest (1.07) at the upper end of that range. Within 1.5 eV of the Fermi level it is lowest (0.13) at +0.85 eV."]}, "run_times": {"this_property": ["Our DFT code, r²SCAN single point with density of states (20 atoms, 192 k-points, 1,078-point k-mesh for the density of states): 68 s on 16 vCPUs (Intel Xeon)."]}}